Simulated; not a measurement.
{"formula": "La2Zn2O5", "space_group": "Pnma", "property": "Bader charges", "method": {"name": "r²SCAN, with Bader's analysis of the density", "program": "our DFT code", "known_error": "In our tests on over 100 crystals, our DFT code's and VASP's mean charges of an element differed by 0.01 e in the median, and by about 0.3 e at most, in perchlorates, where our DFT code's match a calculation with all the electrons."}, "notes": ["Sites are numbered by element in the order of the structure's list, and are given only where an element's atoms differ by 0.05 e or more.", "A Bader charge is not an oxidation state: in a salt it's usually smaller, and in an alloy it also counts how the atoms share the space.", "Our own script averages the atoms' charges, and gives any maximum of the density on a bond between two like atoms of a non-metal or metalloid to those atoms.", "The remaining notes are on the crystal's structure and ground state.", "The gap of an oxide of Zn, Cd, In or tetravalent Sn in r²SCAN is often half the real one."], "structure": {"cell": {"a": 5.545, "b": 15.868, "c": 5.682}, "sites": [["La", "8d", 0.0288, 0.1133, 0.4882], ["Zn", "4a", 0, 0, 0], ["Zn", "4c", 0.0439, 0.25, 0.9487], ["O", "4c", 0.399, 0.25, 0.8775], ["O", "8d", 0.0353, 0.6415, 0.9189], ["O", "8d", 0.2143, 0.5174, 0.2878]], "relaxed_in": "r²SCAN", "starting_structure": "a calculated one from the Alexandria database"}, "values": {"mean_charges_e": {"La": 2.13, "Zn": 1.27, "O": -1.36}, "charges_of_unlike_sites_e": {"Zn1": 1.32, "Zn2": 1.23}, "mean_basin_volumes_Å3": {"La": 18.6, "Zn": 9.9, "O": 13.6}}, "ground_state": {"method": "r²SCAN", "program": "our DFT code", "energy_above_hull_meV_per_atom": 52, "magnetic_order": "none"}, "run_times": {"this_property": ["Our DFT code, r²SCAN single point with Bader charges (36 atoms, 80 k-points): 22 s on 16 vCPUs (AMD EPYC)."]}}